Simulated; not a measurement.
{"formula": "Rb2NbO2F3", "space_group": "Pnma", "property": "electric field gradients and quadrupole couplings", "method": {"name": "r²SCAN", "program": "dft", "known_error": "In our tests on 74 crystals, 83 quadrupole couplings of various elements lay typically 10% from the measured ones, and within 25% four times in five, though small ones can be far off."}, "notes": ["The gradients are for atoms at rest. Vzz is the tensor's principal value of largest size. A coupling is the size of eQVzz/h, for the isotope's tabulated quadrupole moment Q (Stone, IAEA, INDC(NDS)-0833, 2021). A site's number counts its element's sites in the structure's order.", "The remaining notes are on the crystal's structure and ground state.", "In a wide-gap oxide of Ti, V, Nb, Ta, Mo or W, the gap in r²SCAN is typically 0 to 15% below the measured edge of absorption, by our tests."], "caution": "Some of these results are doubtful; see the notes after them.", "structure": {"cell": {"a": 7.752, "b": 5.808, "c": 12.349}, "sites": [["Rb", "4c", 0.0092, 0.25, 0.2351], ["Rb", "4c", 0.1408, 0.25, 0.5819], ["Nb", "4c", 0.1302, 0.25, 0.9343], ["O", "4a", 0, 0, 0], ["O", "4c", 0.0292, 0.25, 0.8062], ["F", "4c", 0.2843, 0.25, 0.0821], ["F", "8d", 0.1883, 0.5171, 0.3919]], "relaxed_in": "r²SCAN", "starting_structure": "a guess, made by putting other elements into another crystal's structure, and relaxing or resizing it with learned potentials"}, "values": {"sites": {"Rb1": {"Vzz_1e21_V_per_m2": 4.31, "asymmetry": 0.1, "isotope": "87Rb", "quadrupole_coupling_size_MHz": 13.9, "highest_NQR_line_MHz": 6.97}, "Rb2": {"Vzz_1e21_V_per_m2": -3.2, "asymmetry": 0.81, "isotope": "87Rb", "quadrupole_coupling_size_MHz": 10.3, "highest_NQR_line_MHz": 5.71}, "Nb": {"Vzz_1e21_V_per_m2": -4.43, "asymmetry": 0.67, "Vzz_axis": "towards a neighbouring O", "isotope": "93Nb", "quadrupole_coupling_size_MHz": 34.3, "highest_NQR_line_MHz": 5.5}, "O1": {"Vzz_1e21_V_per_m2": -3.02, "asymmetry": 0.4, "isotope": "17O", "quadrupole_coupling_size_MHz": 1.87, "highest_NQR_line_MHz": 0.545}, "O2": {"Vzz_1e21_V_per_m2": -3.91, "asymmetry": 0.1, "isotope": "17O", "quadrupole_coupling_size_MHz": 2.42, "highest_NQR_line_MHz": 0.724}, "F1": {"Vzz_1e21_V_per_m2": 3.37, "asymmetry": 0.04}, "F2": {"Vzz_1e21_V_per_m2": 4.93, "asymmetry": 0.25}}}, "ground_state": {"method": "r²SCAN", "program": "dft", "energy_above_hull_meV_per_atom": 0, "magnetic_order": "none"}, "notes_on_the_results": {"notes": ["By Löwdin's projections, Nb's d orbitals hold 3.00 electrons, and dxy + dx²−y² − (dxz + dyz)/2 − dz² is −0.22, with z along the axis of Vzz. These counts move charge from anions to cations, so they compare only between sites with like neighbours, and to about 0.03 electron. A positive imbalance makes Vzz more positive, but uneven p orbitals, which aren't counted, often outweigh it.", "Where the asymmetry is near 1, Vzz's sign and axis say little."]}, "run_times": {"this_property": ["r²SCAN single point with electric field gradients (32 atoms, 105 k-points): 17 s on 16 vCPUs (Intel Xeon).", "r²SCAN single point (32 atoms, 105 k-points): 30 s on 16 vCPUs (Intel Xeon).", "Together these used 13 vCPU-minutes."]}}